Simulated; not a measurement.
{"title": "The resistivity that dilute P adds to MoSi2", "method": "Plane-wave PAW DFT in our DFT code, at 570 eV with a Fermi–Dirac smearing of 0.1 eV. In a small cell of 81 sites, r²SCAN relaxed each defect from one or more shaken starts with no symmetry, and the lowest end was searched for lower electronic and magnetic states in each functional but LAK, which is run without spin, and only where r²SCAN finds no moment. A moment that gains under 0.01 eV is dropped. That form, and up to two within 0.2 eV of it, were then relaxed with their symmetry held in a large cell of 225 sites at the crystal's own lattice, which chose between them. The resistivity is that of a lone defect in the infinite metal, to all orders in the large cell's self-consistent potential (on 3×3×3 k-points), and is averaged over its equivalent sites and orientations. One at.% is one defect for each 100 of the crystal's atoms. PBEsol, RPBE and LAK take the same structure, scaled to their own volume of the crystal. It's the cold, dilute limit, with no phonons, clusters or Kondo effect, and with no spin–orbit coupling unless that is named.", "our tests": "In our r²SCAN tests on about ten symmetric defects in six good metals, a denser mesh or a smearing of 0.04 eV changed the resistivity by at most 2%, and a cell of half the size by at most 4% (or 5% for one very weak scatterer). On 28 impurities' places, about twice as many fresh starts of the same kinds found nothing lower by more than about 0.01 eV, but other kinds of start often did. The functionals' spread is no bound on the error. Every guest between the sites also had a separate search, which began with it in a host atom's place. That found a lower form for about one in twelve, all in compounds, and their records give that form or tell of it. About half of all the guests between the sites also had a wider search in VASP, which led to a form lower than ours for about 4% of them, so some of the rest probably have one too. Where H, B, C, N, O, F, P, S, Cl or Ar stands for a host atom, it was also searched from farther off that site. That found a lower form or pair at about one site in five, as their records say. Other guests had that search only in a few roomy hosts. About 600 of the searched sites also had a wider search in VASP, which led to a still lower form or pair at about 4% of them, so some of the rest probably have one too.", "lab check": "This method passed its lab check on elemental metals. The main method differed from the measured residual resistivities of 67 solutes and vacancies, in 12 elemental metals, by 30% on average, where our limit for passing is 35%. The 6 vacancies were off by a factor of 1.6 on average (5 too high), and the 12 solutes in cobalt by a factor of 1.6 on average (11 too low). The worst was a magnetic solute, too low by a factor of 4.9 in r²SCAN, but within a quarter in three other functionals. The main method differed from 6 less certain values, among them Ru's only two, by a factor of 2.3 on average. We found no measurement for Rh, Ir or a compound.", "host": {"formula": "MoSi2", "structure": "C11b", "space group": "I4/mmm (139)", "a, b and c in r²SCAN, Å": [3.202, 3.202, 7.819]}, "defects": [{"defect": "P between the sites", "the added resistivity in the dilute limit, in µΩ·cm per at.%, as a mean over directions": {"r²SCAN": 336.0, "PBEsol": 236.0, "RPBE": 272.0, "LAK": 496.0}, "the methods' range, as % of their mean": 78, "that resistivity along each axis, in r²SCAN": {"a": 310.0, "c": 388.0}, "that resistivity from the small cell, in r²SCAN": {"relaxed": 394.0}, "the relaxed defect, in r²SCAN": {"nearest atoms' distances from it, Å (and those of their sites in the perfect crystal)": ["4 Si at 2.18 (1.73)", "4 Mo at 2.50 (2.53)"], "largest move of a host atom, Å": 0.47, "swelling of the crystal at a fixed number of sites, Å³, from the stress": 17.7, "Bader charge, e": -2.32, "host atoms' median Bader charges, e": {"Mo": 0.15, "Si": -0.07}}, "search": {"starts": 4, "of which ended in this form": 2, "next lowest ends, in r²SCAN": [{"eV higher, in the large cell": 0.12, "nearest atoms": {"Si": 3, "Mo": 3}, "shortest distance, Å": 2.09}]}, "doubts": ["Some of these results are doubtful; see the notes after them."], "notes_on_the_results": {"doubts": ["Defects add very much in this crystal, as they do in semimetals. The value is only the slope at vanishing concentration, with the pure, cold crystal's Fermi level. A whole at.% would shift and blur the bands, and may add far less, as it may at room temperature.", "The small cell's value is 17% higher, so the large one's may not have converged.", "Its r²SCAN energy of formation is about 0.6 eV lower than in the small cell, and so may not have converged.", "In r²SCAN, PBEsol, RPBE and LAK the program warns that the defect's disturbance fills the supercell."]}}, {"defect": "P bound to a vacancy on the Mo site", "the added resistivity in the dilute limit, in µΩ·cm per at.%, as a mean over directions": {"r²SCAN": 172.0, "PBEsol": 153.0, "RPBE": 158.0, "LAK": 195.0}, "the methods' range, as % of their mean": 25, "that resistivity along each axis, in r²SCAN": {"a": 195.0, "c": 125.0}, "that resistivity from the small cell, in r²SCAN": {"relaxed": 165.0, "with the host's atoms left on their sites": 312.0}, "the relaxed defect, in r²SCAN": {"nearest atoms' distances from it, Å (and those of their sites in the perfect crystal)": ["2 Si at 2.27 (2.08)", "1 Si at 2.30 (2.19)", "1 Mo at 2.66 (2.72)", "2 Si at 2.69 (2.62)"], "largest move of a host atom, Å": 0.19, "distance from the site's middle, Å": 0.73, "swelling of the crystal at a fixed number of sites, Å³, from the stress": 7.0, "Bader charge, e": -1.43, "host atoms' median Bader charges, e": {"Mo": 0.15, "Si": -0.08}}, "search": {"starts": 2, "of which ended in this form": 2}, "doubts": ["Some of these results are doubtful; see the notes after them."], "notes_on_the_results": {"doubts": ["Defects add very much in this crystal, as they do in semimetals. The value is only the slope at vanishing concentration, with the pure, cold crystal's Fermi level. A whole at.% would shift and blur the bands, and may add far less, as it may at room temperature."]}}, {"defect": "P on the Si site", "the added resistivity in the dilute limit, in µΩ·cm per at.%, as a mean over directions": {"r²SCAN": 13.9, "PBEsol": 9.91, "RPBE": 11.2, "LAK": 20.2}, "the methods' range, as % of their mean": 75, "that resistivity along each axis, in r²SCAN": {"a": 14.4, "c": 12.8}, "that resistivity from the small cell, in r²SCAN": {"relaxed": 23.9, "with the host's atoms left on their sites": 29.2}, "the relaxed defect, in r²SCAN": {"nearest atoms' distances from it, Å (and those of their sites in the perfect crystal)": ["4 Mo at 2.55 (2.59)", "1 Si at 2.59 (2.54)", "1 Mo at 2.63 (2.66)", "4 Si at 2.67 (2.65)"], "largest move of a host atom, Å": 0.05, "swelling of the crystal at a fixed number of sites, Å³, from the stress": -0.6, "Bader charge, e": -0.76, "host atoms' median Bader charges, e": {"Mo": 0.15, "Si": -0.08}}, "search": {"starts": 2, "of which ended in this form": 2}, "doubts": ["Some of these results are doubtful; see the notes after them."], "notes_on_the_results": {"doubts": ["Defects add very much in this crystal, as they do in semimetals. The value is only the slope at vanishing concentration, with the pure, cold crystal's Fermi level. A whole at.% would shift and blur the bands, and may add far less, as it may at room temperature.", "The small cell's value is 72% higher, so the large one's may not have converged.", "In r²SCAN, PBEsol, RPBE and LAK the program warns that the defect's disturbance fills the supercell."]}}], "where it sits": {"about": "Each place's energy over the lowest one's, in eV, with any host atom that it replaces returned to the crystal. Vibrations are left out, and this doesn't say how much dissolves. The energies depend on the host's chemical potentials, and are given at the two outer bounds, where one of its own point defects costs nothing. A compound that forms a second phase first can stop an eV or more short of either. A functional is left out if those defects lack it, or if in it they would form by themselves. A place that is lowest at both bounds is lowest at any composition, and otherwise these don't settle it.", "at the bound that is rich in Mo": {"between the sites": {"r²SCAN": 6.99, "PBEsol": 6.93, "RPBE": 6.57}, "bound to a vacancy on the Mo site": {"r²SCAN": 9.19, "PBEsol": 8.86, "RPBE": 8.29}, "on the Si site": {"r²SCAN": 0.0, "PBEsol": 0.0, "RPBE": 0.0}}, "at the bound that is rich in Si": {"between the sites": {"r²SCAN": 4.04, "PBEsol": 4.06, "RPBE": 3.9}, "bound to a vacancy on the Mo site": {"r²SCAN": 0.34, "PBEsol": 0.23, "RPBE": 0.25}, "on the Si site": {"r²SCAN": 0.0, "PBEsol": 0.0, "RPBE": 0.0}}, "halfway between those": {"between the sites": {"r²SCAN": 5.51, "PBEsol": 5.49, "RPBE": 5.24}, "bound to a vacancy on the Mo site": {"r²SCAN": 4.77, "PBEsol": 4.55, "RPBE": 4.27}, "on the Si site": {"r²SCAN": 0.0, "PBEsol": 0.0, "RPBE": 0.0}}}, "series": ["The resistivity of P between the sites in conductors for wiring (those whose own defects typically add over 60 µΩ·cm per at.%)", "The resistivity of foreign atoms between the sites of MoSi2", "The resistivity of P in place of an atom in conductors for wiring (those whose own defects typically add over 60 µΩ·cm per at.%)", "The resistivity of foreign atoms on the Mo site of MoSi2", "The resistivity of foreign atoms on the Si site of MoSi2"], "structures, in r²SCAN": {"crystal": {"primitive vectors, Å": [[0.0, -3.2017, 0.0], [-3.2017, 0.0, 0.0], [1.6009, -1.6009, -3.9094]], "atoms, Å": ["Mo 0 0 0", "Si -1.6009 -1.6009 -1.288", "Si 0 -3.2017 -2.6215"], "supercell, in primitive vectors": [[0, 5, 0], [-5, 0, 0], [-4, 4, 3]]}, "P between the sites": {"place in the crystal, Å": [0.0, -1.601, -1.955], "nearest atoms, from there": ["P 0 0 0", "Si 0 2.07 -0.694", "Si -2.07 0 0.694", "Si 0 -2.07 -0.694", "Si 2.07 0 0.694", "Mo 1.611 0 -1.912", "Mo -1.611 0 -1.912", "Mo 0 -1.611 1.912", "Mo 0 1.611 1.912", "Si 0 1.613 -3.246", "Si 0 -1.613 -3.246", "Si 1.613 0 3.246", "Si -1.613 0 3.246", "Si -1.668 -3.262 0.696", "Si 1.668 -3.262 0.696", "Si -1.668 3.262 0.696", "Si -3.262 1.668 -0.696", "Si 1.668 3.262 0.696", "Si 3.262 1.668 -0.696", "Si -3.262 -1.668 -0.696", "Si 3.262 -1.668 -0.696"]}, "P bound to a vacancy on the Mo site": {"place in the crystal, Å": [0.0, 0.0, 0.0], "nearest atoms, from there": ["P 0 0.532 0.496", "Si -1.565 -1.565 -1.267", "Si 1.565 -1.565 -1.267", "Si 0 -0.035 -2.62", "Si 1.651 -1.659 1.238", "Si -1.651 -1.659 1.238", "Si -1.68 1.602 -1.315", "Si 1.68 1.602 -1.315", "Si 0 0.083 2.756", "Si 1.759 1.661 1.374", "Si -1.759 1.661 1.374", "Mo 0 3.15 0.016", "Mo 0 -3.215 -0.01", "Mo -3.241 -0.011 -0.008", "Mo 3.241 -0.011 -0.008", "Si 0 3.181 -2.612", "Si 0 -3.193 2.598", "Si 0 -3.209 -2.623", "Si -3.221 -0.004 2.616", "Si 3.221 -0.004 2.616", "Si -3.219 -0.02 -2.628", "Si 3.219 -0.02 -2.628", "Si 0 3.23 2.65", "Mo 1.59 -1.581 3.875", "Mo -1.59 -1.581 3.875", "Mo 1.605 1.593 -3.901", "Mo -1.605 1.593 -3.901"]}, "P on the Si site": {"place in the crystal, Å": [-1.601, -1.601, -1.288], "nearest atoms, from there": ["P 0 0 0.035", "Mo 1.581 -1.581 1.27", "Mo -1.581 -1.581 1.27", "Mo 1.581 1.581 1.27", "Mo -1.581 1.581 1.27", "Mo 0 0 -2.597", "Si 0 0 2.622", "Si 1.619 1.619 -1.342", "Si -1.619 1.619 -1.342", "Si 1.619 -1.619 -1.342", "Si -1.619 -1.619 -1.342", "Si 0 -3.219 -0.003", "Si 0 3.219 -0.003", "Si -3.219 0 -0.003", "Si 3.219 0 -0.003", "Si 0 3.202 2.573", "Si 3.202 0 2.573", "Si -3.202 0 2.573", "Si 0 -3.202 2.573", "Mo 0 3.198 -2.618", "Mo -3.198 0 -2.618", "Mo 3.198 0 -2.618", "Mo 0 -3.198 -2.618", "Si 1.598 1.598 -3.908", "Si -1.598 1.598 -3.908", "Si 1.598 -1.598 -3.908", "Si -1.598 -1.598 -3.908"]}}, "run_times": ["r²SCAN relaxation of the perfect crystal in our DFT code (3 atoms): 12 s on 8 vCPUs (AMD EPYC).", "r²SCAN relaxations from several starts, without symmetry, in our DFT code, 3 runs (81 to 82 atoms): 604 to 1,557 s each on 16 vCPUs (AMD EPYC).", "r²SCAN relaxation in our DFT code, 4 runs (225 to 226 atoms): 268 to 812 s each on 16 vCPUs (AMD EPYC).", "r²SCAN search for lower electronic states in our DFT code, 3 runs (81 to 82 atoms): 559 to 912 s each on 16 vCPUs (AMD EPYC).", "PBEsol stresses of the perfect crystal, for its volume, in our DFT code (3 atoms): 15 s on 8 vCPUs (AMD EPYC).", "PBEsol search for lower electronic states in our DFT code, 3 runs (81 to 82 atoms): 123 to 372 s each on 16 vCPUs (AMD EPYC).", "RPBE stresses of the perfect crystal, for its volume, in our DFT code (3 atoms): 17 s on 8 vCPUs (AMD EPYC).", "RPBE search for lower electronic states in our DFT code, 3 runs (81 to 82 atoms): 192 to 267 s each on 16 vCPUs (AMD EPYC, Intel Xeon).", "r²SCAN residual resistivity in our DFT code, 8 runs (81 to 226 atoms): 134 to 873 s each on 16 vCPUs (AMD EPYC).", "PBEsol residual resistivity in our DFT code, 3 runs (225 to 226 atoms): 272 to 445 s each on 16 vCPUs (AMD EPYC).", "RPBE residual resistivity in our DFT code, 3 runs (225 to 226 atoms): 355 to 698 s each on 16 vCPUs (AMD EPYC).", "LAK stresses of the perfect crystal, for its volume, in our DFT code (3 atoms): 19 s on 8 vCPUs (AMD EPYC).", "LAK residual resistivity in our DFT code, 3 runs (225 to 226 atoms): 383 to 660 s each on 16 vCPUs (AMD EPYC).", "r²SCAN single point on the perfect supercell in our DFT code, 2 runs (81 to 225 atoms): 13 to 27 s each on 16 vCPUs (AMD EPYC).", "PBEsol single point on the perfect supercell in our DFT code (225 atoms): 24 s on 16 vCPUs (AMD EPYC).", "RPBE single point on the perfect supercell in our DFT code (225 atoms): 25 s on 16 vCPUs (AMD EPYC).", "r²SCAN stresses of the perfect crystal, for its volume, in our DFT code (3 atoms): 15 s on 8 vCPUs (AMD EPYC)."]}